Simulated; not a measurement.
{"formula": "AcReO4F2", "space_group": "P1", "property": "band gap", "method": {"name": "HSE06, without phonons or spin–orbit coupling, but for the values that name the coupling", "program": "dft"}, "notes": ["HSE06's band edges were sought on its k-mesh, at points where the ground state's bands lie at or near their edges, and where its own levels pointed to a narrower gap. So a place that symmetry doesn't fix is usually taken from those bands, and is only rough.", "The change that spin–orbit coupling makes to the gap is from HSE06 made self-consistent with it.", "Coordinates of k are in the reciprocal axes of the conventional cell."], "structure": {"cell": {"a": 4.725, "b": 4.754, "c": 6.751, "alpha": 73.72, "beta": 85.44, "gamma": 74.03}, "sites": [["Ac", "1a", 0, 0, 0], ["Re", "1a", 0.5509, 0.6741, 0.5073], ["O", "1a", 0.3238, 0.8127, 0.6909], ["O", "1a", 0.3392, 0.6169, 0.3326], ["O", "1a", 0.7381, 0.9354, 0.3758], ["O", "1a", 0.8057, 0.3407, 0.6251], ["F", "1a", 0.4664, 0.1269, 0.9754], ["F", "1a", 0.8932, 0.5139, 0.0378]], "relaxed_in": "r²SCAN", "starting_structure": "a calculated one from the Alexandria database"}, "values": {"band_gap_eV": 5.78, "gap_type": "indirect", "valence_top_at": "near k = (0.25, 0.25, 0.31)", "conduction_bottom_at": "zone-boundary point k = (0, 0.5, 0.5)", "least_direct_gap_eV": 5.83, "least_direct_gap_at": "Γ", "band_gap_with_spin_orbit_eV": 5.67, "least_direct_gap_with_spin_orbit_eV": 5.77}, "ground_state": {"method": "r²SCAN", "program": "dft", "energy_above_hull_meV_per_atom": 68, "band_gap_eV": 4.68, "band_gap_with_spin_orbit_eV": 4.49, "magnetic_order": "none"}, "notes_on_the_results": {"on_the_method": {"known_error": "In our tests on 35 oxides of early transition metals to which it gave over 4 eV, HSE06's gap was always wider than the measured one, mostly an edge of absorption, by 1.0 eV on average."}}, "run_times": {"this_property": ["HSE06 single point with band energies, 2 runs (8 atoms): 11 s (32 k-points, bands at 3 k-points) and 32 s (48 k-points, bands at 5 k-points) on 16 vCPUs.", "HSE06+SOC single point with band energies (8 atoms, 32 k-points, bands at 3 k-points): 3.9 min on 32 vCPUs (Intel Xeon).", "Together these used 2.2 vCPU-hours."]}}